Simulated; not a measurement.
{"formula": "TaNb3Ru6", "space_group": "P2_1/m", "property": "Mössbauer parameters", "of": {"nucleus": "99Ru"}, "method": {"name": "r²SCAN", "program": "dft", "known_error": "In our tests its isomer shifts missed 11 measured ones by 0.06 mm/s on average, of a range of 1.9."}, "notes": ["The parameters are for atoms at rest. Velocities are for the γ ray of 89.4 keV. The coupling is eQVzz, for the excited level's tabulated quadrupole moment Q of +231 mb (Stone, IAEA, INDC(NDS)-0833, 2021). A site's number counts its element's sites in the structure's order.", "The isomer shift is against Ru metal, from the density at the nucleus by a straight line that is fitted to the measured shifts of 11 sites. Four of those are complex ions, which we calculated in salts of our own choice. We haven't compared this nucleus's calculated couplings with measured ones.", "Spin–orbit coupling is left out, which can move the gradients at and beside Ta. In our tests it moved some heavy elements' by next to nothing, and Bi's in Bi₂Se₃ by over half.", "Where the asymmetry is near 1, the signs and Vzz's axis say little."], "structure": {"cell": {"a": 7.616, "b": 4.454, "c": 9.748, "beta": 110.95}, "sites": [["Ta", "2e", 0.0513, 0.25, 0.4118], ["Nb", "2e", 0.2055, 0.25, 0.0168], ["Nb", "2e", 0.4878, 0.25, 0.6277], ["Nb", "2e", 0.6284, 0.25, 0.1954], ["Ru", "2e", 0.1564, 0.25, 0.6993], ["Ru", "2e", 0.3253, 0.25, 0.3267], ["Ru", "2e", 0.5473, 0.25, 0.9149], ["Ru", "2e", 0.7443, 0.25, 0.4928], ["Ru", "2e", 0.8469, 0.25, 0.8254], ["Ru", "2e", 0.9299, 0.25, 0.1321]], "relaxed_in": "r²SCAN", "starting_structure": "a calculated one from the Alexandria database"}, "values": {"sites": {"Ru1": {"isomer_shift_mm_per_s": -0.08, "quadrupole_coupling_mm_per_s": -0.21, "Vzz_1e21_V_per_m2": -2.69, "asymmetry": 0.58, "Vzz_axis": "along a"}, "Ru2": {"isomer_shift_mm_per_s": 0.01, "quadrupole_coupling_mm_per_s": 0.36, "Vzz_1e21_V_per_m2": 4.67, "asymmetry": 0.72, "Vzz_axis": "at 23° to its shortest bond (to Ta)"}, "Ru3": {"isomer_shift_mm_per_s": 0.04, "quadrupole_coupling_mm_per_s": -0.35, "Vzz_1e21_V_per_m2": -4.51, "asymmetry": 0.91, "Vzz_axis": "at 89° to its shortest bond (to Nb)"}, "Ru4": {"isomer_shift_mm_per_s": -0.06, "quadrupole_coupling_mm_per_s": -0.34, "Vzz_1e21_V_per_m2": -4.43, "asymmetry": 0.5, "Vzz_axis": "at 59° to its shortest bond (to Ta)"}, "Ru5": {"isomer_shift_mm_per_s": -0.08, "quadrupole_coupling_mm_per_s": -0.43, "Vzz_1e21_V_per_m2": -5.54, "asymmetry": 0.79, "Vzz_axis": "along b"}, "Ru6": {"isomer_shift_mm_per_s": 0.02, "quadrupole_coupling_mm_per_s": 0.52, "Vzz_1e21_V_per_m2": 6.77, "asymmetry": 0.38, "Vzz_axis": "towards a neighbouring Nb"}}, "mean_isomer_shift_mm_per_s": -0.03}, "ground_state": {"method": "r²SCAN", "program": "dft", "energy_above_hull_meV_per_atom": 64, "magnetic_order": "none"}, "notes_on_the_results": {"notes": ["By Löwdin's projections, Ru2's d orbitals hold 7.33 electrons, and dxy + dx²−y² − (dxz + dyz)/2 − dz² is −0.06, with z along the axis of Vzz; Ru5's d orbitals hold 7.25 electrons, and dxy + dx²−y² − (dxz + dyz)/2 − dz² is −0.04, with z along the axis of Vzz; Ru6's d orbitals hold 7.31 electrons, and dxy + dx²−y² − (dxz + dyz)/2 − dz² is +0.09, with z along the axis of Vzz. These counts move charge from anions to cations, so they compare only between sites with like neighbours, and to about 0.03 electron. A positive imbalance makes Vzz more positive, but uneven p orbitals, which aren't counted, often outweigh it."]}, "run_times": {"this_property": ["r²SCAN single point with electric field gradients, 2 runs (20 atoms): 41 s (280 k-points) and 62 s (616 k-points) on 16 vCPUs (Intel Xeon).", "r²SCAN single point (20 atoms, 280 k-points): 62 s on 16 vCPUs (Intel Xeon).", "Together these used 44 vCPU-minutes."]}}